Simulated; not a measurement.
{"formula": "Rh3Si2", "space_group": "P-3m1", "property": "relaxed structure and formation energy", "method": {"name": "r²SCAN", "program": "dft", "known_error": "On alloys and other crystals with few anions or none in our tests, it missed measured formation enthalpies by 0.05 eV per atom and volumes by 1.5% on average. Its competing phases and elements may have used one too. Put on one zero, their energies agreed within 0.13 meV per atom in nine of ten, but about one magnetic run in fifty ended in another state."}, "notes": ["A learned potential took the relaxation's first steps, and DFT finished it. No distortion of lower symmetry was looked for, except any that an order of spins or orbitals brings, so the crystal may be unstable against one.", "The hull is built from a list of measured and predicted phases of these elements, in the same method. Most of those were relaxed by a learned potential and then loosely by DFT, which in a few left the potential's cell as it was.", "In our tests the cohesive energies of 22 transition metals missed by 0.4 eV per atom on average, and a compound carries its elements' errors in proportion.", "The states at the Fermi level are averaged over about 0.1 eV.", "A label such as Rh1 counts that element's sites, in the structure's order.", "The formation energy is relative to fcc Rh and diamond Si.", "Our list of phases has no other structure of this formula, so none was compared.", "The relaxed crystal is itself among the listed phases, one from the Materials Project."], "structure": {"cell": {"a": 3.97, "c": 5.048}, "sites": [["Rh", "1a", 0, 0, 0], ["Rh", "2d", "1/3", "2/3", 0.3261], ["Si", "2d", "1/3", "2/3", 0.8015]], "relaxed_in": "r²SCAN", "before_relaxation": {"source": "a calculated one from the Materials Project", "space_group": "P-3m1", "cell": {"a": 3.969, "c": 5.062}, "sites": [["Rh", "1a", 0, 0, 0], ["Rh", "2d", "1/3", "2/3", 0.3264], ["Si", "2d", "1/3", "2/3", 0.8009]]}}, "values": {"formation_energy_eV_per_atom": -0.858, "energy_above_hull_meV_per_atom": 0, "cohesive_energy_eV_per_atom": 5.99, "band_gap_eV": 0.0, "states_at_fermi_level_per_eV_per_atom": 0.23, "unenhanced_sommerfeld_coefficient_mJ_per_K2_per_mol_of_atoms": 0.54, "density_g_per_cm3": 8.79, "volume_Å3_per_atom": 13.78, "magnetic_order": "none", "dimensions_of_bonding": 3, "is_polar": false, "nearest_neighbours_Å": {"Rh–Si": 2.38}, "neighbours": {"Rh1": "6 Si at 2.50 Å and 6 Rh at 2.82 Å", "Rh2": "5 Si (3 at 2.38, 1 at 2.40 and 1 at 2.65 Å) and 6 Rh (3 at 2.82 and 3 at 2.89 Å)", "Si": "8 Rh at 2.38 to 2.65 Å"}, "shortest_distances_of_other_pairs_Å": {"Si–Si": 3.04}, "lowest_mixture_of_other_formulas": [{"formula": "Rh5Si3", "space_group": "Pbam", "share_of_atoms": 0.8, "formation_energy_eV_per_atom": -0.775, "structure_is_from": "the Materials Project"}, {"formula": "RhSi", "space_group": "Pnma", "share_of_atoms": 0.2, "formation_energy_eV_per_atom": -0.846, "structure_is_from": "the Materials Project"}], "energy_above_that_mixture_meV_per_atom": -69}, "notes_on_the_results": {"notes": ["No lower state came from starting with parallel spins."]}, "run_times": {"relaxation_and_ground_state": ["The learned potential PET-MAD, first guess at the structure, which DFT may not use (5 atoms): 10 s on 4 vCPUs (AMD EPYC).", "r²SCAN single point, 5 runs (5 atoms): from 5 s (525 k-points, light settings) to 9 s (525 k-points, spin-polarised, light settings) on 4 vCPUs (AMD EPYC), summing to 35 s.", "r²SCAN relaxation (5 atoms, 800 k-points, 5 steps): 13 s on 4 vCPUs (AMD EPYC).", "r²SCAN single point with band energies (5 atoms, 800 k-points, bands at 406 k-points): 15 s on 4 vCPUs (AMD EPYC).", "Together these used 4.9 vCPU-minutes."]}}